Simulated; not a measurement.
{"formula": "Ba2P2S6", "space_group": "P2_1/c", "property": "band gap", "method": {"name": "HSE06, without phonons or spin–orbit coupling, but for the values that name the coupling", "program": "dft"}, "notes": ["Coordinates of k are in the reciprocal axes of the conventional cell."], "structure": {"cell": {"a": 6.737, "b": 7.566, "c": 11.957, "beta": 123.18}, "sites": [["Ba", "4e", 0.2101, 0.0933, 0.2497], ["P", "4e", 0.1067, 0.6155, 0.0609], ["S", "4e", 0.1371, 0.2054, 0.9624], ["S", "4e", 0.283, 0.7024, 0.9784], ["S", "4e", 0.3136, 0.5268, 0.2507]], "relaxed_in": "r²SCAN+rVV10", "starting_structure": "a measured one from the Crystallography Open Database"}, "values": {"band_gap_eV": 4.3, "gap_type": "direct", "valence_top_at": "zone-boundary point k = (0.5, 0, 0)", "conduction_bottom_at": "zone-boundary point k = (0.5, 0, 0)", "least_direct_gap_eV": 4.3, "band_gap_with_spin_orbit_eV": 4.3}, "measured": ["Measured: band gap 4.3 eV (powder, 295 K, UV-vis diffuse reflectance)."], "ground_state": {"method": "r²SCAN+rVV10", "program": "dft", "energy_above_hull_meV_per_atom": 0, "band_gap_eV": 3.55, "magnetic_order": "none"}, "notes_on_the_results": {"notes": ["Spin–orbit coupling doesn't change the gap in r²SCAN on this structure, and so is taken not to change HSE06's."], "on_the_method": {"known_error": "In our tests on crystals other than halides to which it gave 4 to 6 eV, HSE06 missed 14 measured band gaps by 0.4 eV on average, nearly always too narrow, and 28 edges of absorption by as much, either way."}}, "run_times": {"this_property": ["HSE06 single point with band energies (20 atoms, 12 k-points, bands at 5 k-points): 1.7 min on 16 vCPUs (AMD EPYC).", "r²SCAN single point (20 atoms, 24 k-points): 8 s on 4 vCPUs (AMD EPYC).", "r²SCAN single point (20 atoms, 72 k-points): 7 s on 16 vCPUs (AMD EPYC).", "r²SCAN single point with band energies, 2 runs (20 atoms, 24 k-points): 10 s (bands at 52 k-points) and 15 s (bands at 31 k-points) on 16 vCPUs (AMD EPYC).", "r²SCAN+SOC single point with band energies (20 atoms, 24 k-points, with a search for the band edges): 26 min on 16 vCPUs (AMD EPYC).", "Together these used 7.5 vCPU-hours.", "Of these, the runs added for a study of the band edges with spin–orbit coupling used 7.0 vCPU-hours."]}}